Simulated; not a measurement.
{"formula": "Ag5F6", "space_group": "C2/m", "property": "magnetic ground state among collinear orders", "method": {"name": "r²SCAN", "program": "dft", "known_error": "On oxides and halides that come out as metals without a U in our tests, it told rightly whether a magnet has a net moment or is an antiferromagnet in 25 of 44, and gave moments to 32 of 38 that have no magnetic order. Its competing phases and elements may have used any of our builds. Put on one zero, their energies agreed within 0.13 meV per atom in nine of ten, but about one magnetic run in fifty ended in another state."}, "caution": "Some of these results are doubtful; see the notes after them.", "values": {"magnetic_order": "none", "kind_of_order_is_decided_in_this_method": true, "net_moment_μB_per_formula_unit": 0.0}, "structure": {"cell": {"a": 6.484, "b": 9.866, "c": 5.71, "beta": 114.61}, "sites": [["Ag", "2a", 0, 0, 0], ["Ag", "4g", 0, 0.3505, 0], ["Ag", "4h", 0, 0.185, 0.5], ["F", "4i", 0.2138, 0, 0.7185], ["F", "8j", 0.255, 0.3366, 0.7699]], "relaxed_in": "r²SCAN", "starting_structure": "a calculated one from the Open Quantum Materials Database"}, "ground_state": {"method": "r²SCAN", "program": "dft", "energy_above_hull_meV_per_atom": 35}, "notes_on_the_results": {"notes": ["No lower state came from starting with parallel or opposed spins.", "By the formula's charges, there are holes on its Ag or its anions, which r²SCAN may spread too far. So the real crystal may have moments or a gap, as most other salts with such holes do in our calculations."]}}